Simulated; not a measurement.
{"formula": "YScIr4", "space_group": "F-43m", "property": "electric field gradients and quadrupole couplings", "method": {"name": "r²SCAN", "program": "dft", "known_error": "These runs use's own PAW data, which differ from the ground state's."}, "notes": ["The gradients are for atoms at rest. Vzz is the tensor's principal value of largest size. A coupling is the size of eQVzz/h, for the isotope's tabulated quadrupole moment Q (Stone, IAEA, INDC(NDS)-0833, 2021).", "Spin–orbit coupling is left out, which can move the gradients at and beside Ir. In our tests it moved some heavy elements' by next to nothing, and Bi's in Bi₂Se₃ by over half."], "structure": {"cell": {"a": 7.452}, "sites": [["Y", "4a", 0, 0, 0], ["Sc", "4c", 0.25, 0.25, 0.25], ["Ir", "16e", 0.6247, 0.6247, 0.6247]], "relaxed_in": "r²SCAN", "starting_structure": "a calculated one from the Alexandria database"}, "values": {"sites": {"Y": {"Vzz_1e21_V_per_m2": 0.0}, "Sc": {"Vzz_1e21_V_per_m2": 0.0}, "Ir": {"Vzz_1e21_V_per_m2": -22.2, "asymmetry": 0.0, "Vzz_axis": "along ⟨111⟩", "isotope": "191Ir", "quadrupole_coupling_size_MHz": 438, "highest_NQR_line_MHz": 219}}}, "ground_state": {"method": "r²SCAN", "program": "dft", "energy_above_hull_meV_per_atom": 27, "magnetic_order": "none"}, "notes_on_the_results": {"notes": ["Among the atoms of Ir, Vzz lies along 4 different directions.", "By Löwdin's projections in the DFT code, Ir's d orbitals hold 7.99 electrons, and dxy + dx²−y² − (dxz + dyz)/2 − dz² is +0.25, with z along the axis of Vzz. These counts move charge from anions to cations, so they compare only between sites with like neighbours, and to about 0.03 electron. A positive imbalance makes Vzz more positive, but uneven p orbitals, which aren't counted, often outweigh it.", "The gradient at Ir is less sure than the known error says.", "The remaining notes are on the crystal's structure and ground state.", "Spin–orbit coupling takes the ground state's density of states at the Fermi level from 0.59 to 0.73 per eV per atom."]}, "run_times": {"this_property": ["r²SCAN single point with electric field gradients (6 atoms, 16×16×16 k-mesh): 59 s on 4 vCPUs (Intel Xeon).", "r²SCAN single point with electric field gradients on a coarser k-mesh as a check (6 atoms, 12×12×12 k-mesh): 32 s on 4 vCPUs (Intel Xeon).", "r²SCAN single point (6 atoms, 1,024 k-points): 11 s on 4 vCPUs (AMD EPYC).", "Together these used 6.8 vCPU-minutes."]}}